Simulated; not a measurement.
{"formula": "NiMn3Sn2(PO4)6", "space_group": "P1", "property": "relaxed structure and formation energy", "method": {"name": "r²SCAN+U (U = 2.4 eV on Ni and 1.7 eV on Mn)", "program": "dft", "known_error": "On oxides and halides with a U in our tests, it missed measured formation enthalpies by 0.03 eV per atom and volumes by 1% on average. Its competing phases and elements may have used any of our builds. Put on one zero, their energies agreed within 0.13 meV per atom in nine of ten, but about one magnetic run in fifty ended in another state."}, "notes": ["A learned potential took the relaxation's first steps, and DFT finished it. No distortion of lower symmetry was looked for, except any that an order of spins or orbitals brings, so the crystal may be unstable against one.", "The values with spin–orbit coupling rest on a further run, with no atom moved and the spins started along c. All the others leave it out.", "The hull is built from a list of measured and predicted phases of these elements, in the same method. Most of those were relaxed by a learned potential and then loosely by DFT, which in a few left the potential's cell as it was.", "The energies of the metals with a U, and of O₂, F₂ and Cl₂, each have a shift that is fitted to measured formation enthalpies.", "A label such as Mn1 counts that element's sites, in the structure's order.", "The formation energy is relative to Ni's fitted energy, Mn's fitted energy, grey Sn, black P (measured enthalpies usually start from red P or else from white P, which lies higher) and O₂'s fitted energy.", "Its gap is called direct or indirect in the zone of the magnetic cell, which is twice as large as the crystal's primitive cell and folds its bands.", "In our tests on oxides, the gap in r²SCAN with a U missed measured ones by 0.5 eV on average, and was about as often too wide as too narrow.", "r²SCAN+U can choose the wrong magnetic order, or give one to a crystal that really has none.", "With a U, an order of the d orbitals can distort a crystal far more than it really does."], "caution": "Some of these results are doubtful; see the notes after them.", "values": {"formation_energy_eV_per_atom": -2.182, "energy_above_hull_meV_per_atom": 109, "band_gap_eV": 0.38, "gap_is_direct": false, "least_direct_gap_eV": 0.4, "density_g_per_cm3": 3.88, "volume_Å3_per_atom": 12.24, "magnetic_order": "antiferromagnetic", "kind_of_order_is_decided_in_this_method": true, "net_moment_μB_per_formula_unit": 0.0, "formation_energy_with_spin_orbit_eV_per_atom": -2.18, "band_gap_with_spin_orbit_eV": 0.38, "dimensions_of_bonding": 3, "is_polar": true, "nearest_neighbours_Å": {"P–O": 1.48, "Mn–O": 1.87, "Ni–O": 1.95, "Sn–O": 2.05}, "neighbours": {"Ni": "6 O at 1.95 to 2.18 Å [NiO₆ octahedron, uneven bonds, angles 73 to 107°]", "Mn1": "6 O at 2.00 to 2.32 Å [MnO₆ octahedron, uneven bonds, angles 70 to 116°]", "Mn2 and Mn3": "6 O (5 at 1.87 to 2.03 and 1 at 2.28 to 2.29 Å) [MnO₆ octahedron, uneven bonds, angles 72 to 105°]", "Sn1": "6 O at 2.05 to 2.13 Å [SnO₆ octahedron, angles 76 to 104°]", "Sn2": "6 O (2 at 2.05, 2 at 2.12 and 2 at 2.16 Å)", "P1, P2, P3, P4, P5 and P6": "4 O at 1.48 to 1.61 Å", "O1, O6, O10, O11 and O22": "1 P at 1.56 to 1.58 Å, 1 Sn at 2.05 to 2.12 Å and 1 Mn at 2.23 to 2.32 Å", "O2, O4, O8, O9, O12, O13, O16, O17 and O21": "1 P at 1.48 to 1.52 Å and 1 Mn at 1.87 to 2.03 Å (P–O–Mn 132 to 155°)", "O3, O7 and O23": "1 P at 1.56 to 1.57 Å, 1 Sn at 2.05 to 2.13 Å and 1 Ni at 2.10 to 2.18 Å", "O5, O20 and O24": "1 P at 1.48 to 1.49 Å and 1 Ni at 1.95 to 2.00 Å (P–O–Ni 142 to 149°)", "O14, O15, O18 and O19": "1 P at 1.60 to 1.61 Å, 1 Mn at 2.01 to 2.03 Å and 1 Sn at 2.12 to 2.16 Å"}, "shortest_distances_of_other_pairs_Å": {"Ni–Sn": 3.01, "Mn–Sn": 3.04}, "lowest_mixture_of_other_formulas": [{"formula": "MnPO4", "space_group": "P2_1/c", "share_of_atoms": 0.333, "formation_energy_eV_per_atom": -2.34, "structure_is_by_analogy": true}, {"formula": "SnP2O7", "space_group": "P-1", "share_of_atoms": 0.324, "formation_energy_eV_per_atom": -2.341, "structure_is_from": "the Materials Project"}, {"formula": "Mn2P2O7", "space_group": "C2/m", "share_of_atoms": 0.153, "formation_energy_eV_per_atom": -2.459}, {"formula": "Ni3(PO4)2", "space_group": "P2_1/c", "share_of_atoms": 0.12, "formation_energy_eV_per_atom": -1.996, "structure_is_from": "the Materials Project"}, {"formula": "SnO2", "space_group": "P4_2/mnm", "share_of_atoms": 0.069, "formation_energy_eV_per_atom": -1.968, "structure_is_from": "the Materials Project"}], "energy_above_that_mixture_meV_per_atom": 109}, "structure": {"cell": {"a": 8.301, "b": 8.436, "c": 8.547, "alpha": 61.14, "beta": 62.31, "gamma": 62.08}, "sites": [["Ni", "1a", 0, 0, 0], ["Mn", "1a", 0.3121, 0.2892, 0.2994], ["Mn", "1a", 0.5038, 0.4938, 0.4952], ["Mn", "1a", 0.7977, 0.793, 0.7981], ["Sn", "1a", 0.1506, 0.1449, 0.1477], ["Sn", "1a", 0.6505, 0.6431, 0.6471], ["P", "1a", 0.1026, 0.6904, 0.3919], ["P", "1a", 0.1946, 0.6031, 0.8989], ["P", "1a", 0.399, 0.0907, 0.7008], ["P", "1a", 0.6011, 0.8896, 0.1983], ["P", "1a", 0.7059, 0.3923, 0.0878], ["P", "1a", 0.8995, 0.1907, 0.5991], ["O", "1a", 0.0444, 0.2077, 0.3971], ["O", "1a", 0.0478, 0.6488, 0.812], ["O", "1a", 0.088, 0.8965, 0.2451], ["O", "1a", 0.1378, 0.5454, 0.319], ["O", "1a", 0.1558, 0.751, 0.9698], ["O", "1a", 0.2066, 0.3968, 0.0465], ["O", "1a", 0.2553, 0.0741, 0.9023], ["O", "1a", 0.2568, 0.6423, 0.4715], ["O", "1a", 0.33, 0.1074, 0.559], ["O", "1a", 0.3956, 0.042, 0.2162], ["O", "1a", 0.4021, 0.5801, 0.7508], ["O", "1a", 0.4696, 0.2529, 0.6446], ["O", "1a", 0.5617, 0.3254, 0.0999], ["O", "1a", 0.5641, 0.889, 0.7207], ["O", "1a", 0.5763, 0.7295, 0.4046], ["O", "1a", 0.6396, 0.8151, 0.0534], ["O", "1a", 0.6581, 0.457, 0.2435], ["O", "1a", 0.7308, 0.5553, 0.8855], ["O", "1a", 0.7357, 0.3954, 0.5767], ["O", "1a", 0.7507, 0.9566, 0.1747], ["O", "1a", 0.8218, 0.0366, 0.6483], ["O", "1a", 0.8976, 0.7103, 0.5422], ["O", "1a", 0.9112, 0.2413, 0.071], ["O", "1a", 0.9656, 0.1669, 0.7463]], "relaxed_in": "r²SCAN+U (U = 2.4 eV on Ni and 1.7 eV on Mn)", "before_relaxation": {"source": "a calculated one from the Alexandria database", "space_group": "R3", "cell": {"a": 8.766, "c": 20.729}, "sites": [["Ni", "3a", 0, 0, 0], ["Mn", "3a", 0, 0, 0.2017], ["Mn", "3a", 0, 0, 0.5036], ["Mn", "3a", 0, 0, 0.7025], ["Sn", "3a", 0, 0, 0.3531], ["Sn", "3a", 0, 0, 0.8532], ["P", "9b", 0.0002, 0.6978, 0.6025], ["P", "9b", 0.0357, 0.3679, 0.7681], ["O", "9b", 0.0009, 0.8297, 0.2798], ["O", "9b", 0.0041, 0.1734, 0.7793], ["O", "9b", 0.0078, 0.213, 0.1643], ["O", "9b", 0.0078, 0.7956, 0.6638], ["O", "9b", 0.1301, 0.6803, 0.2079], ["O", "9b", 0.1361, 0.4559, 0.7081], ["O", "9b", 0.163, 0.4913, 0.0916], ["O", "9b", 0.1637, 0.6696, 0.5924]]}}, "notes_on_the_results": {"notes": ["The crystal's relaxation began in space group R3 with 36 atoms in the primitive cell, and didn't keep that symmetry.", "Through its 6 O, Ni shares a face with 1 Sn, and corners with 6 P. Through its 6 O, each Mn shares a face with 1 Sn, and corners with 6 P. Through its 6 O, Sn1 shares faces with 1 Ni and 1 Mn, and corners with 6 P. Through its 6 O, Sn2 shares faces with 2 Mn, and corners with 6 P. Through its 4 O, each P shares corners with 1 Ni, 3 Mn and 2 Sn.", "No other structure of this formula was found to lie lower.", "Occupations of the d shells' natural orbitals, out of 1 for each spin, with U = 1.7 eV on Mn and 2.4 eV on Ni: Ni, majority 1.00 × 3, 0.99 × 2 and minority 1.00 × 3, 0.12, 0.11; Mn3, majority 0.99 × 4, 0.45 and minority 0.20, 0.14, 0.08, 0.07, 0.06; Mn2, majority 1.00, 0.99 × 3, 0.42 and minority 0.21, 0.14, 0.09, 0.07, 0.06; Mn1, majority 1.00 × 2, 0.99, 0.97 × 2 and minority 0.09, 0.08, 0.03 × 3.", "The electrons with a U may settle in several states, and this is the lowest that a search found in this cell. The orbitals with a U have less symmetry than the starting structure, and the atoms were free to follow."]}, "run_times": {"relaxation_and_ground_state": ["The learned potential PET-OMat, first guess at the structure, which DFT may not use (36 atoms): 12 s on 4 vCPUs (AMD EPYC).", "r²SCAN+U single point (36 atoms, 3×3×3 k-mesh, spin-polarised): 40 s on 16 vCPUs (AMD EPYC).", "r²SCAN+U search for the lowest filling of the orbitals, 2 runs (36 atoms, spin-polarised, light settings): 2.1 min (8 k-points) and 13 min (9 k-points) on 4 vCPUs (AMD EPYC).", "r²SCAN+U search for the lowest filling of the orbitals (72 atoms, 4 k-points, spin-polarised, light settings): 36 s on 16 vCPUs (AMD EPYC).", "r²SCAN+U single point, 52 runs (spin-polarised): from 24 s (72 atoms, 8 k-points, light settings) to 3.8 min (36 atoms, 192 k-points) on 16 vCPUs, summing to 52 min.", "r²SCAN+U relaxation, 9 runs (36 atoms, spin-polarised): from 2.5 min (5×5×5 k-mesh, 2 steps) to 7.3 min (98 k-points, 15 steps) on 16 vCPUs (AMD EPYC), summing to 33 min.", "r²SCAN+U single point with band energies, 3 runs (72 atoms, spin-polarised): from 91 s (18 k-points, bands at 12 k-points) to 6.4 min (72 k-points, bands at 114 k-points) on 16 vCPUs (AMD EPYC), summing to 14 min.", "r²SCAN+U+SOC single point with band energies (72 atoms, 18 k-points, bands at 12 k-points): 4.1 min on 16 vCPUs (AMD EPYC).", "Together these used 29 vCPU-hours."]}}